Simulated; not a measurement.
{"formula": "CeHPo", "space_group": "P-6m2", "property": "refractive index and optical absorption", "method": {"name": "r²SCAN by independent particles, moved to HSE06's gap, without excitons, local fields, phonons or spin–orbit coupling", "program": "our DFT code", "known_error": "We have no test on magnets, and in our tests on 54 other crystals with direct gaps over 1.2 eV, it missed the refractive index measured below the gap by 3% on average."}, "notes": ["Spin–orbit coupling, which is left out, splits a partly filled f shell, and may change the gap and this spectrum markedly.", "The onsets share the error of HSE06's gap. We have no test on such magnets, and in our tests on 44 magnetic insulators of 3d metals HSE06 missed the measured gap by 0.7 eV on average.", "The remaining notes are on the crystal's structure and ground state.", "Nearly all the compounds of Po from which the hull is built are copies of like elements' compounds, so a missing competing phase is likelier than usual.", "r²SCAN leaves the 4f electron of trivalent Ce at the Fermi level, which can make an insulator a metal. A partly filled 4f shell has several states in r²SCAN, and a calculation can end in one that is up to 0.1 eV per atom above the lowest.", "Beside the open 4f shell of trivalent Ce, Eu or Yb, the gap in r²SCAN usually opens at the 4f levels, and was 4 to 8 times too narrow in our tests on five oxides.", "r²SCAN can choose the wrong magnetic order, or give one to a crystal that really has none."], "caution": "Some of these results are doubtful; see the notes after them.", "values": {"refractive_index_at_long_wavelengths": 2.8, "electronic_permittivity": 7.83, "refractive_index_at_589_nm": 3.05, "refractive_index_at_589_nm_by_polarisation": {"across c": 3.0, "along c": 3.16}, "birefringence_at_long_wavelengths": 0.163, "birefringence_at_589_nm": 0.199, "abbe_number": null, "onset_of_direct_absorption_at_1_per_μm_eV": 2.37, "onset_above_band_gap_eV": 0.19, "onset_of_direct_absorption_at_10_per_μm_eV": 2.53, "direct_absorption_at_589_nm_per_μm": 0, "efficiency_of_an_ideal_solar_cell_0.5_μm_thick_by_direct_absorption_percent": 12.4}, "structure": {"cell": {"a": 4.235, "c": 4.529}, "sites": [["Ce", "1a", 0, 0, 0], ["H", "1c", "1/3", "2/3", 0], ["Po", "1f", "2/3", "1/3", 0.5]], "relaxed_in": "r²SCAN", "starting_structure": "a guess, made by putting other elements into another crystal's structure, with its cell estimated from like compounds, by learned potentials and a fit to DFT's volumes"}, "ground_state": {"method": "r²SCAN", "program": "our DFT code", "energy_above_hull_meV_per_atom": 0, "magnetic_order": "antiferromagnetic", "kind_of_order_is_decided_in_this_method": false}, "repeats": [{"of": "an absorption spectrum", "report": ["Where the record gives no value, any figure that this repeat has for it isn't a value either.", "Optical spectrum by independent particles, in VASP with r²SCAN, on the structure that r²SCAN relaxed in our DFT code, without excitons, local fields, phonons or spin–orbit coupling. It takes from our DFT code what the highest bands add to ε₁. VASP's own direct gap at our DFT code's k-point is 0.32 eV, against 0.71 in our DFT code. VASP's spectrum is moved to the first run's gaps in HSE06, which weren't repeated here.", "It gives: photon energy at which absorption reaches 1 per μm, 2.34 eV; height of the onset of absorption above the band gap, 0.16 eV; absorption coefficient at 589 nm, 0.00 per μm; spread of the onset of absorption between polarisations, 0.00 eV; refractive index at 589 nm, 3.04; birefringence at 589 nm, 0.067; electronic permittivity by independent particles, 7.56; long-wave birefringence by independent particles, 0.094; limiting solar efficiency of a film 500 nm thick, 13.0%.", "Its Kane energy, 0.00 eV, doesn't describe the edge, since other k-points absorb strongly just above the gap.", "The order of its spins splits polarisations that the printed crystal makes alike, so we don't rely on its spread of the onsets."]}], "notes_on_the_results": {"notes": ["Every transition is moved up by 1.63 eV, which makes the least direct gap 2.34 eV, as in HSE06. The band gap in HSE06 is 2.18 eV, and without phonons nothing is absorbed between the two.", "The transition across r²SCAN's least direct gap is weak: its Kane energy 2|p|²/m is 0.06 eV, as a mean over polarisations (0.10 across c and 0.00 along c). The first transition at that point whose mean Kane energy is 1 eV or more lies 1.20 eV higher.", "The polarisations' onsets lie close together: their spread, from where one reaches 1 per μm to where all do, is 0.07 eV.", "Up to 9 eV, the mean ε₂, smoothed by 0.1 eV, has peaks of 2.0 at 2.6 eV and 14 at 6.2 eV.", "The mean index rises by 0.2037 from 656 to 486 nm, for an Abbe number of 10.1, which doesn't count, since the crystal absorbs at or near those wavelengths.", "Sunlight (AM1.5G) offers 10.9 mA/cm² above the band gap of 2.18 eV, of which a film 500 nm thick on a mirror, with no reflection at its front, absorbs 7.2 by direct transitions. With only the radiative loss of a perfect absorber with that gap, a film's efficiency would be 12.4%. That is as uncertain as the absorption near the edge.", "The shift exceeds the gap that it corrects, so the strength of the absorption near the edge is uncertain. Where that absorption is strong, the index is uncertain too, even at long wavelengths. In a magnet one shift for all transitions is crude, and those within an ion's own shell, which colour many such crystals, are missing. Its magnetic order, with its orbitals, has less symmetry than the given structure, and so adds to any difference between polarisations. Domains, or warmth, would average that part out. With Po, spin–orbit coupling could lower the edge by anything from almost nothing to about 1.2 eV, and no value from this spectrum is corrected for that. If p, d or f levels of Po form a band edge, spin–orbit coupling mixes them, which can brighten a weak or forbidden transition, though not one that parity forbids. r²SCAN misplaces the f levels of Ce, so the transitions from or to them are unreliable.", "The order of its spins splits polarisations that the given structure makes alike, so the spread of the onsets is unsure, and the birefringence may owe something to that order.", "The remaining notes are on the crystal's structure and ground state.", "Four compounds that might be among its lowest competing phases went uncalculated, so the energy above the hull may be too low.", "The magnetic order is undecided, since the states that were compared may fill their orbitals differently."]}, "run_times": {"this_property": ["Our DFT code, HSE06 single point with band energies, with its SCF unconverged, 2 runs (12 atoms, 45 k-points, bands at 8 k-points, spin-polarised): 91 s to 2.7 min each on 16 vCPUs (Intel Xeon).", "Our DFT code, PBEsol+U single point, 2 runs (12 atoms, 8 k-points, spin-polarised): 28 to 29 s each on 4 vCPUs (Intel Xeon).", "Our DFT code, PBEsol+U search for the lowest filling of the orbitals (12 atoms, 8 k-points, spin-polarised, light settings): 72 s on 4 vCPUs (Intel Xeon).", "Our DFT code, HSE06 single point with band energies (12 atoms, 45 k-points, bands at 8 k-points, spin-polarised): 12 min on 16 vCPUs (Intel Xeon).", "Our DFT code, r²SCAN single point with independent-particle optics, 2 runs (12 atoms, 144 k-points, spin-polarised): 43 s (1 k-point for the optics, 66 empty bands) and 12 min (101 empty bands, k·p interpolation between the k-points) on 16 vCPUs (Intel Xeon).", "Together these used 7.7 vCPU-hours."]}}